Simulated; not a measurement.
{"step": "CHOH* → HCO* + H*", "face": "Ru(0001)", "about": "Part of a network of reactions for the thermal atomic layer deposition of Ru on itself. The slab was cut from the crystal at rev-vdW-DF2's lattice (a = 2.711, c = 4.276 Å), and is 6.4 Å thick, with its lowest 50% of atoms held. In rev-vdW-DF2's tests of this slab with Cl, CO and an adatom, a finer k-mesh than the energies' moved an energy of adsorption by up to 0.01 eV (0.5%), a wider cell (where the site was the same) by 0.01 eV (0.6%), and more held layers by 0.07 eV (3.3%), where the percentages are of those energies' mean size.", "method": "Plane-wave PAW DFT in our DFT code. rev-vdW-DF2 made the structures and vibrations, from starts that learned potentials proposed, and r²SCAN+rVV10, optB88-vdW and RPBE are single points on those structures. optB88-vdW is close kin to rev-vdW-DF2, so their agreement shows little, and RPBE has no dispersion, so it binds large fragments too weakly. A star marks what is adsorbed. Each fragment is alone in its cell on a clean face, where a film that grows is crowded and rough. Energies are electronic, with no zero-point energy unless they say so. The slab is Ru64, with its lowest 32 atoms held, in a cell of 1.02 nm² by 22.5 Å, with a dipole correction. Its k-mesh is 2×2 shifted for structures and 3×3 shifted for energies, which are extrapolated from a Gaussian smearing of 0.2 eV. Each energy had a search for lower electronic states. rev-vdW-DF2's also tested for a magnet, and the other methods have spin only where it found one. Wavenumbers are with the slab held still, so by the reduced mass the stretch of a bond to one of its atoms is too low, by up to about half where that atom is much the lighter. Reactants and products are each at their lowest found, and apart, from runs that aren't among those timed here. Atoms count as bonded within 1.22 times the sum of their covalent radii plus 0.1 Å, and hollows of different stacking aren't told apart.", "search": "The learned potential PET-MAD began 18 scans and 40 guesses with the bonds half made, and refined the lowest, which it also tried at 24 other places. Another learned potential climbed from 32 copies of the lowest tops. DFT tried 3 of the lowest paths, and a lower one may exist. Moves between sites and conformers are taken to be faster than the step. One calculator jumped between all these structures, which is the likely cause of any warning on its trajectory's energy.", "known_errors": ["Against 15 barriers of small molecules on Ru, Rh, Ir and NiAl, derived from measurements (three are those of functionals that match molecular beams, one of them RPBE), the mean absolute error was 0.41 eV (46% of the mean size) in rev-vdW-DF2, 0.50 (55%) in r²SCAN+rVV10, 0.35 (39%) in optB88-vdW and 0.16 (18%) in RPBE. On average rev-vdW-DF2 put the 7 from the gas 0.56 eV (77%) too low, the 5 splittings on the surface 0.29 eV (31%) too low and the 3 recombinations 0.28 eV (22%) too high. In rev-vdW-DF2, 29 differences between them of over 0.2 eV (0.87 on average) were 58% off, and 86% had the right sign. So rev-vdW-DF2 missed our pass mark (0.2 eV and 25%, with differences under 50% off and 85% right in sign). RPBE met it. Trends between faces are barely tested. No measured case had a halogen, a precursor or a large ligand, or was on Mo or a silicide.", "A random 162 steps were searched again on PET-MAD alone, about three times as hard and from another seed. In rev-vdW-DF2 its top was over 0.1 eV lower (about 14% of a typical barrier) in 24, and that much higher in 11. Only 10 of the lower ones were converged saddles that lead to the products, and those were at most 0.5 eV lower.", "As a test of the program alone, VASP made r²SCAN+rVV10 single points on the same structures for 1099 steps of smaller fragments without spin. Its barriers differed from our DFT code's by a mean 0.004 eV (0.6% of their mean size), and by at most 0.03."], "outcome": "The top is a saddle that was converged on DFT's forces, with a negative curvature along its mode. DFT relaxations from its two sides gave the structures before and after it. Those could stop at 0.05 eV/Å, so either may be a shelf and no true minimum.", "top_above_the_reactants_eV": {"rev-vdW-DF2": 0.73, "r²SCAN+rVV10": 0.82, "optB88-vdW": 0.77, "RPBE": 0.77, "range": "0.09 eV, 12% of their mean size (0.09 eV without RPBE)"}, "reaction_energy_eV": {"rev-vdW-DF2": -0.62, "r²SCAN+rVV10": -0.69, "optB88-vdW": -0.59, "RPBE": -0.57, "range": "0.12 eV, 19% of their mean size (0.10 eV without RPBE)", "signs": "agree"}, "rates": {"about": "By transition-state theory, at kT/h over the highest in free energy of the top and the two sides, with no tunnelling, diffusion or count of equivalent paths. Where two fragments meet, a constant is per site, and is to be multiplied by both coverages. The adsorbate's atoms vibrate harmonically on a rigid slab, with imaginary modes and those under 50 cm⁻¹ raised to that, which understates the entropy of what is loosely bound.", "°C": [200, 300, 400], "forward": {"rev-vdW-DF2_zero_point_change_to_the_top_eV": -0.22, "rev-vdW-DF2_prefactor_over_the_top_at_300_°C_per_s": "1.3e+13", "log10_rate_constant_per_s": {"rev-vdW-DF2": [7.6, 8.6, 9.3], "r²SCAN+rVV10": [6.7, 7.8, 8.7], "optB88-vdW": [7.1, 8.2, 9.0], "RPBE": [7.2, 8.3, 9.0], "range": [0.9, 0.8, 0.6], "range_without_RPBE": [0.9, 0.8, 0.6]}}, "backward": {"rev-vdW-DF2_zero_point_change_to_the_top_eV": -0.09, "rev-vdW-DF2_prefactor_over_the_top_at_300_°C_per_s": "1.1e+13", "log10_rate_constant_per_s": {"rev-vdW-DF2": [-0.5, 1.9, 3.6], "r²SCAN+rVV10": [-2.2, 0.5, 2.5], "optB88-vdW": [-0.7, 1.8, 3.5], "RPBE": [-0.4, 2.0, 3.7], "range": [1.8, 1.5, 1.2], "range_without_RPBE": [1.7, 1.4, 1.1]}}}, "in_rev-vdW-DF2": {"apart": {"CHOH*": "C to 2 Ru; O to 1 Ru", "HCO*": "C to 2 Ru; O to 2 Ru", "H*": "H to 3 Ru"}, "along_the_path": {"before": {"eV_against_the_top_on_the_structures_mesh": -0.73, "parting_O3–H4_Å": 0.98, "bonded": "C to 2 Ru; O to 1 Ru"}, "top": {"eV_against_the_top_on_the_structures_mesh": 0.0, "parting_O3–H4_Å": 1.34, "bonded": "C to 2 Ru; O to 1 Ru; H to 2 Ru"}, "after": {"eV_against_the_top_on_the_structures_mesh": -1.23, "parting_O3–H4_Å": 2.91, "bonded": "C to 2 Ru; O to 2 Ru; H to 3 Ru"}}, "at_the_top": {"bonds_to_the_slab_Å": {"C1–Ru(s)": [2.08, 2.12], "O3–Ru(s)": [2.16], "H4–Ru(s)": [1.98, 1.99]}, "own_bonds_Å": {"C1–H2": 1.11, "C1–O3": 1.38}, "bader_charge_e": -0.49, "bader_charges_e": {"C1": 0.19, "H2": 0.07, "O3": -0.94, "H4": 0.19}, "work_function_eV": {"clean": 5.3, "with_it": 5.28}, "d_band_centre_of_the_bonded_atoms_when_clean_eV": -1.46, "largest_move_of_a_slab_atom_Å": 0.1, "wavenumbers_cm-1": "1454i 170 211 283 338 472 566 675 910 1002 1171 2902", "structure_Å": "C1 0.00 0.00 1.62; H2 -0.09 -0.68 2.48; O3 0.15 1.31 2.02; H4 1.27 1.76 1.44; Ru(s) -1.43 -0.36 0.10; Ru(s) 1.32 -0.41 0.07; Ru(s) -0.08 2.04 0.00; Ru(s) 2.65 2.01 0.04"}}, "run_times": ["a search for a fragment's poses with the learned potential PET-MAD (68 atoms): 105 s on 16 vCPUs (AMD EPYC).", "a search for a step's saddles with the learned potential PET-MAD (68 atoms): 396 s on 16 vCPUs (AMD EPYC).", "rev-vdW-DF2 search for a saddle and its ends in our DFT code, with the learned potential PET-MAD choosing the steps, 2 runs (68 atoms): 502 to 1,119 s each on 16 vCPUs (AMD EPYC).", "rev-vdW-DF2 relaxation of a slab in our DFT code (64 atoms): 29 s on 16 vCPUs (AMD EPYC).", "rev-vdW-DF2 single point on a slab in our DFT code, with a search for lower electronic states, 3 runs (64 to 68 atoms): 16 to 310 s each on 16 vCPUs (AMD EPYC).", "r²SCAN+rVV10 single point on a slab in our DFT code, with a search for lower electronic states, 2 runs (64 to 68 atoms): 121 to 130 s each on 16 vCPUs (AMD EPYC).", "optB88-vdW single point on a slab in our DFT code, with a search for lower electronic states, 2 runs (64 to 68 atoms): 32 to 41 s each on 16 vCPUs (AMD EPYC).", "RPBE single point on a slab in our DFT code, with a search for lower electronic states, 2 runs (64 to 68 atoms): 24 to 38 s each on 16 vCPUs (AMD EPYC).", "searches for saddles and their ends with a learned potential, and not DFT (68 atoms): 18 s on one shared H100.", "rev-vdW-DF2 force constants of an adsorbate by finite differences in our DFT code (68 atoms): 276 s on 16 vCPUs (AMD EPYC)."]}